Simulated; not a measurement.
{"formula": "Sc4MgPdZn2", "space_group": "R-3m", "property": "electric field gradients and quadrupole couplings", "method": {"name": "r²SCAN", "program": "our DFT code", "known_error": "In our tests on 74 crystals, 83 quadrupole couplings of various elements lay typically 10% from the measured ones, and within 25% four times in five, though small ones can be far off."}, "notes": ["The gradients are for atoms at rest. Vzz is the tensor's principal value of largest size. A coupling is the size of eQVzz/h, for the isotope's tabulated quadrupole moment Q (Stone, IAEA, INDC(NDS)-0833, 2021). A site's number counts its element's sites in the structure's order.", "The gradient at Pd is what is left of large parts that cancel. In our repeats of gradients over 0.3 × 10²¹ V/m² that passed our other checks, our DFT code's and VASP's sizes differed by over a quarter at 3 of 36 sites of Pd and 12 of 55 of Pt."], "caution": "Some of these results are doubtful; see the notes after them.", "values": {"sites": {"Sc1": {"Vzz_1e21_V_per_m2": 0.77, "asymmetry": 0.0, "Vzz_axis": "along c (along its bonds to Mg and Zn)", "isotope": "45Sc", "quadrupole_coupling_size_MHz": 4.09, "highest_NQR_line_MHz": 0.876}, "Sc2": {"Vzz_1e21_V_per_m2": -0.59, "asymmetry": 0.0, "Vzz_axis": "along c (along its bonds to Pd and Zn)", "isotope": "45Sc", "quadrupole_coupling_size_MHz": 3.12, "highest_NQR_line_MHz": 0.669}, "Mg": {"Vzz_1e21_V_per_m2": -0.6, "asymmetry": 0.0, "isotope": "25Mg", "quadrupole_coupling_size_MHz": 2.88, "highest_NQR_line_MHz": 0.865}, "Pd": {"Vzz_1e21_V_per_m2": 5.3, "asymmetry": 0.0, "isotope": "105Pd", "quadrupole_coupling_size_MHz": 84.5, "highest_NQR_line_MHz": 25.4}, "Zn": {"Vzz_1e21_V_per_m2": 1.4, "asymmetry": 0.0, "isotope": "67Zn", "quadrupole_coupling_size_MHz": 4.14, "highest_NQR_line_MHz": 1.24}}}, "structure": {"cell": {"a": 4.782, "c": 23.386}, "sites": [["Sc", "6c", 0, 0, 0.1307], ["Sc", "6c", 0, 0, 0.3834], ["Mg", "3a", 0, 0, 0], ["Pd", "3b", 0, 0, 0.5], ["Zn", "6c", 0, 0, 0.2591]], "relaxed_in": "r²SCAN", "starting_structure": "a calculated one from the Alexandria database"}, "ground_state": {"method": "r²SCAN", "program": "our DFT code", "energy_above_hull_meV_per_atom": 21, "magnetic_order": "none"}, "notes_on_the_results": {"notes": ["At Mg, Pd and Zn, a coarser mesh of k-points may change the gradient by up to a quarter, or by 0.04 × 10²¹ V/m² where it is small."]}, "run_times": {"this_property": ["Our DFT code, r²SCAN single point with electric field gradients, 2 runs (8 atoms): 8 s (1,323 k-points) and 14 s (2,916 k-points) on 16 vCPUs (AMD EPYC)."]}}